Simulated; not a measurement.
{"formula": "Tl2Ce2NpS6", "space_group": "C2/m", "property": "band gap", "method": {"name": "HSE06, without phonons or spin–orbit coupling", "program": "dft", "known_error": "We have no test on such magnets, and in our tests on four magnetic dioxides of actinides HSE06 missed the measured gap by 0.3 eV on average."}, "notes": ["The least direct gap is taken within one spin.", "Spin–orbit coupling, which is left out, may narrow this gap.", "In our tests on 202 insulators with thallium, it took 0.15 eV off the gap in the median, and up to 1.0.", "HSE06 with spin–orbit coupling isn't set up here for magnets.", "Coordinates of k are in the reciprocal axes of the conventional cell.", "The remaining notes are on the crystal's structure and ground state.", "r²SCAN leaves the 4f electron of trivalent Ce at the Fermi level, which can make an insulator a metal. A partly filled 4f shell has several states in r²SCAN, and a calculation can end in one that is up to 0.1 eV per atom above the lowest.", "A partly filled 5f shell has several states in r²SCAN, and a calculation can end in one that is up to 0.1 eV per atom above the lowest, with another gap and another ranking of the magnetic orders.", "The ground state's moments on neptunium are the spins alone, without the orbital moments that spin–orbit coupling brings. The real moments on neptunium, and their order, may be quite different, or they may vanish.", "r²SCAN puts the filled 5f levels of neptunium too high and the empty ones too low, so the real gap may be much wider than r²SCAN's.", "The ground state's two gaps alone don't show whether spin–orbit coupling has inverted the bands.", "r²SCAN+rVV10 can choose the wrong magnetic order, or give one to a crystal that really has none."], "caution": "Some of these results are doubtful; see the notes after them.", "structure": {"cell": {"a": 7.182, "b": 12.383, "c": 7.723, "beta": 108.33}, "sites": [["Tl", "4g", 0, 0.1698, 0], ["Ce", "4h", 0, 0.3342, 0.5], ["Np", "2c", 0, 0, 0.5], ["S", "4i", 0.247, 0, 0.2974], ["S", "8j", 0.2261, 0.1609, 0.6988]], "relaxed_in": "r²SCAN+rVV10", "starting_structure": "a calculated one from the Alexandria database"}, "values": {"band_gap_eV": 2.0, "gap_type": "indirect", "valence_top_at": "zone-boundary point k = (0.5, 0.5, 0)", "conduction_bottom_at": "zone-boundary point k = (0, 1, 0.5)", "least_direct_gap_eV": 2.1, "least_direct_gap_at": "zone-boundary point k = (0.5, 0.5, 0)", "band_gap_with_spin_orbit_eV": null}, "ground_state": {"method": "r²SCAN+rVV10", "program": "dft", "energy_above_hull_meV_per_atom": 69, "band_gap_eV": 0.15, "band_gap_with_spin_orbit_eV": 0.1, "magnetic_order": "ferromagnetic"}, "notes_on_the_results": {"notes": ["Both edges belong to the majority spin.", "HSE06's state is the lower of two that were found with the d or f orbitals filled differently, by 1 meV per atom."]}, "run_times": {"this_property": ["HSE06 single point with band energies, 2 runs (11 atoms, 3×3×3 k-mesh, bands at 7 k-points, spin-polarised): 8.2 to 10 min each on 16 vCPUs (Intel Xeon).", "PBEsol+U single point, 2 runs (11 atoms, 8 k-points, spin-polarised): 24 s to 2.9 min each on 4 vCPUs (Intel Xeon).", "PBEsol+U search for the lowest filling of the orbitals (11 atoms, 8 k-points, spin-polarised, light settings): 1.8 min on 4 vCPUs (Intel Xeon).", "Together these used 5.3 vCPU-hours."]}}